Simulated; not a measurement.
{"material": "Fd-3m NdMg₂(100) on Fm-3m TbAs(100)", "family": "joints between two conductors", "design": {"substrate": "TbAs", "film": "NdMg2", "fit": 1}, "method": "One abrupt interface between two stoichiometric slabs in vacuum, at 0 K, with the film strained to the substrate. Indices are on the axes of each space group's standard setting. Each crystal was relaxed beforehand in r²SCAN+rVV10 in VASP. The learned potential PET-MAD ranked its faces and endings, and with D3 chose the arrangement, and but for magnetic metals and some other magnets set the film's thinning and inner displacements and each slab's far face, which DFT holds as they are. r²SCAN+rVV10 in our DFT code (PAW, 480 eV, dipole correction) relaxed up to 6 Å on each side of the interface, and the same atoms of each slab alone, for up to three pairs of endings. The values are those of the pair with the highest work of separation less the cost of its two cuts, which is the potential's less what the bare slabs gain in DFT.", "check_against_measurements": {"summary": "The works were compared with published values for 30 pairs. The 6 pairs of solid elements, whose values rest on estimated surface energies, were 0.27 J/m² off (root mean square), but the 24 of a metal on a carbide, nitride or boride, mostly measured as liquid drops and then raised by 28% (the median by which the solid metals' calculated surface energies exceed their liquids' measured surface tensions), were 1.3 J/m² too high on average, and their differences hardly beat predicting none (1.15 against 1.26 J/m²). The work functions of 41 faces, nearly all of elements, were 0.31 eV off, and 0.11 eV too low on average. Works between other compounds, and the distance, are unchecked. About a fifth of the library was added after this comparison: most of its magnets, ordered alloys and semimetals, every crystal of over 24 atoms, and those with Pr, Nd or a noble gas.", "properties": {"work of separation": {"bar": "missed, with an error in a change of 1.18 J/m², against a bar of 0.45 and 1.44 for predicting no change", "least_change_taken_as_resolved": "1.45 J/m²"}, "contact potential": {"bar": "missed, with an error in a change of 0.41 eV, against a bar of 0.30 and 0.82 for predicting no change", "least_change_taken_as_resolved": "0.45 eV"}}}, "known_limit": "Where our DFT code holds a lanthanide's 4f shell in the core, it uses pslibrary's PAW files with an added f projector. That projector was set by agreement with VASP, so a repeat in VASP isn't wholly independent.", "warnings": ["The 4f electrons of Nd and Tb are held in the core, as for a trivalent atom, by pslibrary's PAW files with an added f projector that was set by agreement with VASP.", "Nothing tests how far the two crystals would react in time, or whether this interface could be grown. Other faces, endings or oxygen contents can give very different values."], "caution": "Some of these results are doubtful; see the notes after them.", "substrate": {"formula": "TbAs", "space_group": "Fm-3m", "lattice_lengths_A": [5.824, 5.824, 5.824], "face": "(100)", "cells_in_the_ending": 1, "outer_planes_before_relaxing": "TbAs, TbAs at 2.9 Å", "on_the_relaxed_bare_face": "each element's outermost atom lies at a depth of 0.0 Å for As and 0.1 Å for Tb", "bare_work_function_eV": 3.97}, "film": {"formula": "NdMg2", "space_group": "Fd-3m", "lattice_lengths_A": [8.653, 8.653, 8.653], "face": "(100)", "cells_in_the_ending": 1, "outer_planes_before_relaxing": "Nd, Mg₂ at 1.1 Å, Nd at 2.2 Å", "on_the_relaxed_bare_face": "each element's outermost atom lies at a depth of 0.0 Å for Nd and 0.7 Å for Mg", "note": "The lattice lengths are the unstrained crystal's, and the bare levels the strained film's.", "bare_work_function_eV": 3.08}, "fit": "4 cells of NdMg₂(100) on 9 of TbAs(100), with [01-1] along [011], in 152.6 Å² and 144 atoms; the film is strained by +1.0% and +1.0% in the plane and −0.6% along its normal", "values": {"work_of_separation_J_per_m2": 1.22, "shortest_distance_across_A": 2.75, "contact_potential_eV": -0.89}, "standard_errors": {}, "definitions": {"work_of_separation_J_per_m2": "The energy to part the interface into two relaxed slabs, with the film still strained.", "shortest_distance_across_A": "The shortest distance between an atom of the substrate and one of the film.", "contact_potential_eV": "The film's work function less the substrate's, on the bare faces that join."}, "search": ["the learned potential PET-MAD, with D3's dispersion, relaxed 30 placings of 3 pairs of endings, and has a work of separation of 1.10 J/m² for this one", "TbAs ends, before relaxing and in one cell of its face, in TbAs, TbAs at 2.9 Å", "NdMg₂ ends, before relaxing and in one cell of its face, in Nd, Mg₂ at 1.1 Å, Nd at 2.2 Å", "the potential has no spin, and was given Y in place of Tb and La in place of Nd"], "other_endings": ["in the same DFT with NdMg₂ ending in Mg₂, Nd at 1.1 Å, Mg₂ at 2.2 Å, which ranks 0.17 J/m² behind: contact potential −0.44 eV and work of separation 1.13 J/m², with a bare work function of 3.53 eV for NdMg₂ and Mg–As nearest across (its joined cell's furthest atom, of Nd, moved 0.53 Å)", "in the same DFT with NdMg₂ ending in Mg, Nd at 1.1 Å, Mg₂ at 2.2 Å (the cut goes through a plane of Mg₂, and leaves it partly filled, with Mg), which ranks 0.25 J/m² behind: contact potential −0.70 eV and work of separation 1.12 J/m², with a bare work function of 3.28 eV for NdMg₂ and Mg–As nearest across (its joined cell's furthest atom, of Mg, moved 2.36 Å; less sure, for a rearranged joined cell and a rearranged bare slab)"], "bonding": "shortest distance across 2.75 Å (Mg–As, the film's atom first); contacts within 1.17 times their covalent radii and 0.7 Å of both atoms' shortest: Mg–As 2.6 per nm² at 2.75–2.95 Å, Nd–As 5.2 per nm² at 2.84–3.39 Å, Nd–Tb 3.3 per nm² at 3.13–4.08 Å, Mg–Tb 4.6 per nm² at 3.33–3.85 Å", "structure": {"cell_A": [[12.355, 0.0, 0.0], [0.0, 12.355, 0.0], [0.0, 0.0, 35.84]], "symbols": "Tb As Tb As Tb As Tb As Tb As Tb As Tb As Tb As Tb As Tb As Tb As Tb As Tb As Tb As Tb As Tb As Tb As Tb As Tb As Tb As Tb As Tb As Tb As Tb As Tb As Tb As Tb As Tb As Tb As Tb As Tb As Tb As Tb As Tb As Tb As Tb As Mg Mg Nd Mg Mg Nd Mg Mg Nd Mg Mg Nd Mg Mg Nd Mg Mg Nd Mg Mg Nd Mg Mg Nd Mg Mg Nd Mg Mg Nd Mg Mg Nd Mg Mg Nd Mg Mg Nd Mg Mg Nd Mg Mg Nd Mg Mg Nd Mg Mg Nd Mg Mg Nd Mg Mg Nd Mg Mg Nd Mg Mg Nd Mg Mg Nd Mg Mg Nd Mg Mg Nd", "substrate_atoms": 72, "positions_from_the_learned_potential_A": [[2.06, 2.06, 6.77], [12.35, 0.0, 6.63], [12.35, 0.0, 9.56], [2.06, 2.06, 9.59], [2.07, 2.06, 12.44], [12.34, 4.11, 12.39], [0.06, 0.0, 15.27], [2.04, 2.09, 15.31], [2.06, 6.18, 6.77], [12.35, 4.12, 6.63], [12.35, 4.12, 9.56], [2.06, 6.18, 9.59], [2.07, 6.18, 12.45], [12.34, 8.25, 12.4], [12.29, 4.21, 15.13], [2.0, 6.18, 15.43], [2.06, 10.3, 6.77], [12.35, 8.24, 6.63], [12.35, 8.24, 9.56], [2.06, 10.3, 9.59], [2.07, 10.3, 12.44], [12.33, 0.0, 12.46], [12.29, 8.14, 15.13], [2.04, 10.27, 15.31], [6.17, 2.06, 6.77], [4.12, 0.0, 6.63], [4.12, 0.0, 9.56], [6.17, 2.06, 9.59], [6.18, 2.05, 12.46], [4.13, 4.14, 12.49], [4.09, 12.35, 15.38], [6.17, 2.05, 15.29], [6.17, 6.18, 6.77], [4.12, 4.12, 6.63], [4.12, 4.12, 9.56], [6.17, 6.18, 9.59], [6.18, 6.18, 12.47], [4.13, 8.22, 12.49], [4.03, 4.13, 15.34], [6.2, 6.18, 15.92], [6.17, 10.3, 6.77], [4.12, 8.24, 6.63], [4.12, 8.24, 9.56], [6.17, 10.3, 9.59], [6.18, 10.31, 12.46], [4.12, 0.0, 12.5], [4.03, 8.22, 15.34], [6.18, 10.3, 15.29], [10.29, 2.06, 6.77], [8.24, 0.0, 6.63], [8.24, 0.0, 9.56], [10.29, 2.06, 9.59], [10.29, 2.05, 12.45], [8.23, 4.11, 12.5], [8.27, 0.0, 15.5], [10.42, 2.09, 15.99], [10.29, 6.18, 6.77], [8.24, 4.12, 6.63], [8.24, 4.12, 9.56], [10.29, 6.18, 9.59], [10.27, 6.18, 12.43], [8.23, 8.25, 12.5], [8.31, 4.11, 15.35], [10.26, 6.18, 15.36], [10.29, 10.3, 6.77], [8.24, 8.24, 6.63], [8.24, 8.24, 9.56], [10.29, 10.3, 9.59], [10.29, 10.3, 12.45], [8.27, 0.0, 12.58], [8.31, 8.25, 15.34], [10.42, 10.27, 15.98], [0.19, 4.64, 29.21], [0.18, 1.57, 29.21], [9.45, 3.1, 28.19], [1.75, 6.19, 27.16], [10.98, 6.19, 27.15], [0.18, 3.1, 26.18], [9.45, 1.56, 24.99], [9.45, 4.65, 24.99], [0.18, 0.02, 23.9], [10.99, 3.1, 22.82], [1.73, 3.1, 22.82], [9.45, 6.19, 21.58], [0.14, 4.68, 20.6], [0.14, 1.53, 20.74], [9.44, 3.03, 19.13], [1.77, 6.2, 18.19], [11.0, 6.18, 18.07], [0.73, 2.85, 17.88], [6.36, 4.64, 29.21], [6.36, 1.57, 29.21], [3.28, 3.1, 28.19], [7.92, 6.19, 27.16], [4.8, 6.19, 27.15], [6.36, 3.1, 26.18], [3.27, 1.56, 24.99], [3.27, 4.65, 24.99], [6.36, 0.02, 23.9], [4.82, 3.1, 22.82], [7.9, 3.1, 22.82], [3.25, 6.19, 21.52], [6.41, 4.72, 20.75], [6.39, 1.53, 20.88], [3.3, 3.16, 19.65], [7.94, 6.18, 18.3], [4.74, 6.19, 18.36], [6.21, 3.02, 18.03], [0.19, 10.82, 29.21], [0.18, 7.75, 29.21], [9.45, 9.28, 28.19], [1.75, 0.02, 27.16], [10.98, 0.01, 27.15], [0.18, 9.28, 26.18], [9.45, 7.74, 24.99], [9.45, 10.82, 24.99], [0.18, 6.19, 23.9], [10.99, 9.28, 22.82], [1.73, 9.28, 22.82], [9.52, 0.02, 21.73], [0.14, 10.86, 20.74], [0.13, 7.7, 20.6], [9.43, 9.35, 19.11], [1.85, 0.01, 18.62], [10.96, 0.02, 18.29], [0.71, 9.53, 17.89], [6.36, 10.82, 29.21], [6.36, 7.75, 29.21], [3.28, 9.28, 28.19], [7.92, 0.02, 27.16], [4.8, 0.01, 27.15], [6.36, 9.28, 26.18], [3.27, 7.74, 24.99], [3.27, 10.82, 24.99], [6.36, 6.19, 23.9], [4.82, 9.28, 22.82], [7.9, 9.28, 22.82], [3.21, 0.02, 21.79], [6.39, 10.86, 20.88], [6.4, 7.66, 20.76], [3.29, 9.23, 19.64], [7.86, 0.01, 18.79], [4.79, 0.01, 18.77], [6.23, 9.35, 18.04]], "relaxed_positions_A": [[2.06, 2.06, 6.77], [12.35, 0.0, 6.63], [12.35, 0.0, 9.56], [2.06, 2.06, 9.59], [2.07, 2.06, 12.46], [12.33, 4.12, 12.4], [0.04, 0.0, 15.27], [2.03, 2.08, 15.37], [2.06, 6.18, 6.77], [12.35, 4.12, 6.63], [12.35, 4.12, 9.56], [2.06, 6.18, 9.59], [2.08, 6.18, 12.45], [12.33, 8.24, 12.4], [12.31, 4.2, 15.12], [2.02, 6.18, 15.41], [2.06, 10.3, 6.77], [12.35, 8.24, 6.63], [12.35, 8.24, 9.56], [2.06, 10.3, 9.59], [2.07, 10.3, 12.46], [12.33, 0.0, 12.47], [12.31, 8.16, 15.12], [2.03, 10.28, 15.37], [6.17, 2.06, 6.77], [4.12, 0.0, 6.63], [4.12, 0.0, 9.56], [6.17, 2.06, 9.59], [6.18, 2.06, 12.47], [4.13, 4.14, 12.49], [4.08, 12.36, 15.34], [6.17, 2.06, 15.34], [6.17, 6.18, 6.77], [4.12, 4.12, 6.63], [4.12, 4.12, 9.56], [6.17, 6.18, 9.59], [6.17, 6.18, 12.47], [4.13, 8.23, 12.49], [4.03, 4.12, 15.33], [6.2, 6.18, 15.9], [6.17, 10.3, 6.77], [4.12, 8.24, 6.63], [4.12, 8.24, 9.56], [6.17, 10.3, 9.59], [6.18, 10.3, 12.47], [4.12, 0.0, 12.49], [4.03, 8.24, 15.33], [6.17, 10.3, 15.34], [10.29, 2.06, 6.77], [8.24, 0.0, 6.63], [8.24, 0.0, 9.56], [10.29, 2.06, 9.59], [10.29, 2.05, 12.45], [8.24, 4.12, 12.5], [8.24, 0.0, 15.46], [10.4, 2.09, 15.98], [10.29, 6.18, 6.77], [8.24, 4.12, 6.63], [8.24, 4.12, 9.56], [10.29, 6.18, 9.59], [10.27, 6.18, 12.45], [8.24, 8.24, 12.5], [8.3, 4.11, 15.33], [10.28, 6.18, 15.41], [10.29, 10.3, 6.77], [8.24, 8.24, 6.63], [8.24, 8.24, 9.56], [10.29, 10.3, 9.59], [10.29, 10.31, 12.45], [8.27, 0.0, 12.57], [8.31, 8.25, 15.33], [10.4, 10.28, 15.97], [0.2, 4.64, 29.2], [0.2, 1.57, 29.2], [9.47, 3.1, 28.17], [1.77, 6.19, 27.14], [10.99, 6.19, 27.14], [0.2, 3.1, 26.17], [9.47, 1.56, 24.98], [9.47, 4.64, 24.98], [0.2, 0.01, 23.89], [11.01, 3.1, 22.81], [1.75, 3.1, 22.81], [9.45, 6.19, 21.58], [0.14, 4.67, 20.56], [0.16, 1.53, 20.71], [9.46, 3.0, 19.1], [1.76, 6.19, 18.15], [11.01, 6.19, 18.07], [0.62, 2.8, 17.85], [6.38, 4.64, 29.2], [6.38, 1.57, 29.2], [3.3, 3.1, 28.17], [7.94, 6.19, 27.14], [4.82, 6.19, 27.14], [6.38, 3.1, 26.17], [3.29, 1.56, 24.98], [3.29, 4.64, 24.98], [6.38, 0.01, 23.89], [4.83, 3.1, 22.81], [7.92, 3.1, 22.81], [3.27, 6.19, 21.53], [6.41, 4.72, 20.75], [6.4, 1.54, 20.84], [3.34, 3.13, 19.72], [7.96, 6.18, 18.26], [4.75, 6.2, 18.36], [6.24, 3.08, 17.99], [0.2, 10.81, 29.2], [0.2, 7.75, 29.2], [9.47, 9.28, 28.17], [1.77, 0.01, 27.14], [10.99, 0.01, 27.14], [0.2, 9.28, 26.17], [9.47, 7.74, 24.98], [9.47, 10.82, 24.98], [0.2, 6.19, 23.89], [11.01, 9.28, 22.81], [1.75, 9.28, 22.81], [9.56, 0.01, 21.74], [0.16, 10.85, 20.71], [0.14, 7.71, 20.56], [9.45, 9.38, 19.09], [1.89, 0.01, 18.51], [11.0, 0.01, 18.33], [0.59, 9.58, 17.85], [6.38, 10.81, 29.2], [6.38, 7.75, 29.2], [3.3, 9.28, 28.17], [7.94, 0.01, 27.14], [4.82, 0.01, 27.14], [6.38, 9.28, 26.17], [3.29, 7.74, 24.98], [3.29, 10.82, 24.98], [6.38, 6.19, 23.89], [4.83, 9.28, 22.81], [7.92, 9.28, 22.81], [3.2, 0.01, 21.7], [6.4, 10.84, 20.84], [6.41, 7.66, 20.75], [3.33, 9.25, 19.71], [7.87, 0.02, 18.78], [4.85, 0.01, 18.74], [6.28, 9.3, 18.0]], "largest_force_eV_per_A": 0.077}, "notes_on_the_results": {"warnings": ["TbAs has few states at its Fermi level, which its faces, strain or doping can therefore move, and it's calculated without spin–orbit coupling."]}, "run_times": ["structure search with the learned potential PET-MAD and D3 (144 atoms): 290 s on 16 vCPUs (AMD EPYC).", "r²SCAN+rVV10 relaxation of a slab in our DFT code, 7 runs (72 to 144 atoms): 31 to 1,496 s each on 16 vCPUs (AMD EPYC, Intel Xeon).", "r²SCAN+rVV10 single point of a slab in our DFT code, 3 runs (144 atoms): 663 to 1,125 s each on 60 vCPUs (AMD EPYC, Intel Xeon).", "r²SCAN+rVV10 single point of a slab in our DFT code, 4 runs (72 atoms): 163 to 550 s each on 16 vCPUs (AMD EPYC, Intel Xeon)."]}